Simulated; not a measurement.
{"formula": "RaGdCl5", "space_group": "C2/c", "property": "band gap", "method": {"name": "HSE06, without phonons or spin–orbit coupling, but for the values that name the coupling", "program": "dft", "known_error": "In our tests on ten ionic halides to which it gave 4 to 6 eV, HSE06 was 1.1 to 2.6 eV narrower than the measured band gap."}, "notes": ["That is with the moments along c, and is only an estimate, since a magnet's band edges may be other states in the two methods.", "The remaining notes are on the crystal's structure and ground state.", "Nearly all the compounds of Ra from which the hull is built are copies of like elements' compounds, so a missing competing phase is likelier than usual.", "r²SCAN+rVV10 can choose the wrong magnetic order, or give one to a crystal that really has none."], "caution": "The crystal's structure or ground state is in some doubt; see the notes after the results.", "values": {"band_gap_eV": 5.27, "gap_type": "direct", "valence_top_at": "Γ", "conduction_bottom_at": "Γ", "least_direct_gap_eV": 5.27, "band_gap_with_spin_orbit_eV": 5.09}, "structure": {"cell": {"a": 5.588, "b": 19.354, "c": 6.863, "beta": 92.55}, "sites": [["Ra", "4e", 0, 0.1707, 0.25], ["Gd", "4e", 0, 0.4233, 0.25], ["Cl", "4e", 0, 0.8721, 0.25], ["Cl", "8f", 0.0086, 0.3132, 0.998], ["Cl", "8f", 0.2443, 0.47, 0.5931]], "relaxed_in": "r²SCAN+rVV10", "starting_structure": "a guess, made by putting other elements into another crystal's structure, with its cell estimated from like compounds, by learned potentials and a fit to DFT's volumes"}, "ground_state": {"method": "r²SCAN+rVV10", "program": "dft", "energy_above_hull_meV_per_atom": 0, "band_gap_eV": 3.4, "band_gap_with_spin_orbit_eV": 3.22, "magnetic_order": "ferromagnetic", "kind_of_order_is_decided_in_this_method": false}, "notes_on_the_results": {"notes": ["Both edges belong to the majority spin.", "The gap with spin–orbit coupling is HSE06's, less the 0.18 eV that the coupling takes from the gap in r²SCAN+rVV10 on this structure.", "The remaining notes are on the crystal's structure and ground state.", "The magnetic order is undecided, since the lowest states are too close to rank with confidence."]}, "run_times": {"this_property": ["HSE06 single point with band energies (14 atoms, 15 k-points, bands at 7 k-points, spin-polarised): 53 s on 32 vCPUs (Intel Xeon)."]}}